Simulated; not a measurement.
{"formula": "CaAg2Al2", "space_group": "P4/nmm", "property": "Bader charges", "method": {"name": "r²SCAN, with Bader's analysis of the density", "program": "our DFT code", "known_error": "In our tests on over 100 crystals, our DFT code's and VASP's mean charges of an element differed by 0.01 e in the median, and by about 0.3 e at most, in perchlorates, where our DFT code's match a calculation with all the electrons."}, "notes": ["Sites are numbered by element in the order of the structure's list, and are given only where an element's atoms differ by 0.05 e or more.", "A Bader charge is not an oxidation state: in a salt it's usually smaller, and in an alloy it also counts how the atoms share the space.", "Our own script averages the atoms' charges, and gives any maximum of the density on a bond between two like atoms of a non-metal or metalloid to those atoms.", "Electrons between the atoms, as in an electride, count as an atom's unless the density has a maximum there."], "values": {"mean_charges_e": {"Ca": 1.41, "Ag": -1.69, "Al": 0.98}, "charges_of_unlike_sites_e": {"Ag1": -1.26, "Ag2": -2.12}, "mean_basin_volumes_Å3": {"Ca": 14.8, "Ag": 29.9, "Al": 14.3}}, "structure": {"origin_choice": 2, "cell": {"a": 4.328, "c": 11.015}, "sites": [["Ca", "2c", 0.25, 0.25, 0.2514], ["Ag", "2a", 0.75, 0.25, 0], ["Ag", "2c", 0.25, 0.25, 0.6361], ["Al", "2b", 0.75, 0.25, 0.5], ["Al", "2c", 0.25, 0.25, 0.8677]], "relaxed_in": "r²SCAN", "starting_structure": "a calculated one from the Alexandria database"}, "ground_state": {"method": "r²SCAN", "program": "our DFT code", "energy_above_hull_meV_per_atom": 53, "magnetic_order": "none"}, "run_times": {"this_property": ["Our DFT code, r²SCAN single point with Bader charges (10 atoms, 384 k-points): 23 s on 4 vCPUs (AMD EPYC)."]}}